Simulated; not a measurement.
{"formula": "CsV3O6(SeO3)2", "space_group": "P6_3", "property": "spin–orbit splittings at the band edges", "method": {"name": "r²SCAN with spin–orbit coupling", "program": "dft", "known_error": "In our tests on 11 semiconductors with no atom heavier than tellurium, r²SCAN's split-off energies were typically 5% under the measured ones (in Carrier and Wei, arXiv:cond-mat/0403409), while its gaps are usually too narrow, and its spin splittings have had only one test against measurement (Sakano et al., arXiv:1205.3005)."}, "notes": ["The bands, and so the gap, were made self-consistent with spin–orbit coupling, with no atom moved.", "The remaining notes are on the crystal's structure and ground state.", "In a chromate or an alkali metal's vanadate, the gap in r²SCAN can be too wide, as four were by 15 to 23% in our tests."], "values": {"r²SCAN_gap_without_the_coupling_eV": 2.82, "r²SCAN_gap_with_the_coupling_eV": 2.8, "valence_top_at": "H", "conduction_bottom_at": "A", "valence_spin_splitting_meV": 0, "conduction_spin_splitting_meV": 0, "conduction_spin_splitting_coefficient_α_eV_Å": "under 0.05"}, "structure": {"cell": {"a": 7.124, "c": 11.732}, "sites": [["Cs", "2b", "1/3", "2/3", -0.0063], ["V", "6c", 0.1225, 0.3331, 0.3115], ["Se", "2a", 0, 0, 0.0942], ["Se", "2b", "1/3", "2/3", 0.5323], ["O", "6c", 0.0819, 0.5377, 0.2856], ["O", "6c", 0.1164, 0.8663, 0.1572], ["O", "6c", 0.121, 0.8704, 0.8426], ["O", "6c", 0.1995, 0.7834, 0.471]], "relaxed_in": "r²SCAN", "starting_structure": "a measured one from the Crystallography Open Database"}, "ground_state": {"method": "r²SCAN", "program": "dft", "energy_above_hull_meV_per_atom": 0, "magnetic_order": "none"}, "notes_on_the_results": {"notes": ["Without the coupling, neither edge is a threefold level that lies clear of the other bands, so no split-off energy is given.", "Spins at the valence edge: the band's two branches lie within 1 meV of each other. The edge is a valley away from the k-points at which time reversal makes them meet, so it has no linear coefficient.", "Spins at the conduction edge: the band's two branches lie within 1 meV of each other. Near A they have no splitting that is linear in k, or one with a coefficient under 0.05 eV Å. The fit gives about 0.019, which is too small to be resolved here."]}, "run_times": {"this_property": ["r²SCAN+SOC single point with band energies (36 atoms, 32 k-points, with a search for the band edges over many further k-points): 2.0 min on 16 vCPUs (AMD EPYC)."]}}